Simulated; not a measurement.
{"formula": "LaY2ScSe6", "space_group": "R3", "property": "infrared spectrum", "method": {"name": "r²SCAN+rVV10, from the harmonic vibrations at Γ and the Born charges, with the response to a field in r²SCAN", "program": "dft", "known_error": "In our tests of r²SCAN on 200 measured infrared and Raman lines of 41 crystals, half of the frequencies were within 1.6% and nine in ten within 7%, soft ones worst, but no intensity was compared with a measurement."}, "notes": ["By symmetry, the optical modes are 9A + 9E, seen in both Raman and infrared spectra.", "Only a few kinds of bond are examined in naming a mode's motion, so it may also stretch others.", "The lines are at their harmonic, transverse frequencies. Stability away from Γ wasn't calculated. Intensities are areas, averaged over directions and for a mole of the formula as it's written. A relative one has the largest as 100. Brackets give the direction of the field that is absorbed. Only the main shares of the kinetic energy are given.", "The remaining notes are on the crystal's structure and ground state.", "The gap in r²SCAN+rVV10 is typically 20 to 30% too narrow, by our tests."], "values": {"infrared_active_lines": 18, "strongest_line_cm-1": 163, "its_intensity_km_per_mol": 968, "total_intensity_km_per_mol": 4375, "highest_polar_longitudinal_frequency_cm-1": 268, "lines": [{"frequency_cm-1": 58, "symmetry": "A (∥ c)", "relative_intensity": 1, "raman_active": true, "kinetic_energy": "Se 58%, La 25%"}, {"frequency_cm-1": 79, "symmetry": "E (⊥ c)", "relative_intensity": 2, "raman_active": true, "kinetic_energy": "Se 79%"}, {"frequency_cm-1": 87, "symmetry": "E (⊥ c)", "relative_intensity": 13, "raman_active": true, "kinetic_energy": "Se 63%, La 27%"}, {"frequency_cm-1": 93, "symmetry": "E (⊥ c)", "relative_intensity": 8, "raman_active": true, "kinetic_energy": "Se 57%, Y 32%"}, {"frequency_cm-1": 99, "symmetry": "A (∥ c)", "relative_intensity": 14, "raman_active": true, "kinetic_energy": "Se 76%, La 19%"}, {"frequency_cm-1": 101, "symmetry": "A (∥ c)", "relative_intensity": 2, "raman_active": true, "kinetic_energy": "Se 46%, Y 39%"}, {"frequency_cm-1": 127, "symmetry": "E (⊥ c)", "relative_intensity": 15, "raman_active": true, "kinetic_energy": "Se 64%, Y 21%"}, {"frequency_cm-1": 137, "symmetry": "A (∥ c)", "relative_intensity": 0, "raman_active": true, "kinetic_energy": "Se 49%, Y 31%"}, {"frequency_cm-1": 142, "symmetry": "E (⊥ c)", "relative_intensity": 5, "raman_active": true, "kinetic_energy": "Se 83%, Y 15%", "motion": "stretches Y–Se"}, {"frequency_cm-1": 160, "symmetry": "A (∥ c)", "relative_intensity": 79, "raman_active": true, "kinetic_energy": "Se 54%, Y 29%", "motion": "stretches Y–Se"}, {"frequency_cm-1": 163, "symmetry": "E (⊥ c)", "relative_intensity": 100, "raman_active": true, "kinetic_energy": "Se 65%, La 20%"}, {"frequency_cm-1": 172, "symmetry": "A (∥ c)", "relative_intensity": 0, "raman_active": true, "kinetic_energy": "Se 77%, Y 16%", "motion": "stretches Y–Se"}, {"frequency_cm-1": 176, "symmetry": "E (⊥ c)", "relative_intensity": 46, "raman_active": true, "kinetic_energy": "Se 52%, Y 42%", "motion": "stretches Y–Se"}, {"frequency_cm-1": 189, "symmetry": "A (∥ c)", "relative_intensity": 11, "raman_active": true, "kinetic_energy": "Se 86%", "motion": "stretches Y–Se"}, {"frequency_cm-1": 193, "symmetry": "E (⊥ c)", "relative_intensity": 67, "raman_active": true, "kinetic_energy": "Se 60%, Y 22%", "motion": "stretches Y–Se"}, {"frequency_cm-1": 202, "symmetry": "A (∥ c)", "relative_intensity": 9, "raman_active": true, "kinetic_energy": "Se 90%", "motion": "stretches Y–Se"}, {"frequency_cm-1": 203, "symmetry": "E (⊥ c)", "relative_intensity": 51, "raman_active": true, "kinetic_energy": "Sc 61%, Se 20%, Y 17%", "motion": "stretches Sc–Se"}, {"frequency_cm-1": 225, "symmetry": "A (∥ c)", "relative_intensity": 29, "raman_active": true, "kinetic_energy": "Sc 64%, Y 25%", "motion": "stretches Sc–Se"}]}, "structure": {"cell": {"a": 7.167, "c": 19.195}, "sites": [["La", "3a", 0, 0, 0], ["Y", "3a", 0, 0, 0.2009], ["Y", "3a", 0, 0, 0.7089], ["Sc", "3a", 0, 0, 0.5116], ["Se", "9b", 0.0081, 0.3584, 0.7744], ["Se", "9b", 0.055, 0.6898, 0.2715]], "relaxed_in": "r²SCAN+rVV10", "starting_structure": "a calculated one from the Alexandria database"}, "ground_state": {"method": "r²SCAN+rVV10", "program": "dft", "energy_above_hull_meV_per_atom": 90, "magnetic_order": "none"}, "notes_on_the_results": {"notes": ["The Born charges, as means over directions and each element's atoms, are 4.37 for La, 3.99 for Y, 4.08 for Sc and −2.74 for Se. A line's dipole needn't follow from the mean Born charges, since their principal values run from −3.76 to −1.52 for Se."]}, "run_times": {"this_property": ["r²SCAN+rVV10 finite-difference Γ-point phonons with their ground state (10 atoms, 4×4×4 k-mesh): 2.6 min on 16 vCPUs (Intel Xeon).", "r²SCAN DFPT permittivity and Born charges with their ground state (10 atoms, 4×4×4 k-mesh, further k-points of its own for the field's response): 13 s on 16 vCPUs (AMD EPYC).", "Together these used 45 vCPU-minutes."]}}